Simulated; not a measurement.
{"formula": "Ga4Sb3As", "space_group": "P-43m", "property": "point defect", "of": {"defect": "C on Sb's site"}, "method": {"name": "r²SCAN+rVV10 supercell at one k-point, searched from several starting structures in PBEsol, corrected for its size, and set against HSE06's band edges", "program": "VASP 6.6.1, with our DFT code for the band edges and the permittivity, and pydefect 0.10.1 for the correction", "known_error": "Twenty-four acceptors' levels were 0.26 eV from measured ones on average, and mostly too deep; formation energies were 0.5 eV off for Schottky and Frenkel pairs, nearly all in halides, and a like calculation of neutral oxygen vacancies was 0.8 eV off."}, "notes": ["Charges from +1 to −1 were calculated, in a supercell of 48 atoms whose images lie 10.4 Å apart. There, at one mean-value k-point, away from Γ, VASP relaxed six defect structures with PBEsol, and then, with r²SCAN+rVV10, the best at each charge that the defect held. A relaxation stops, often at its first step in the second functional, once it is predicted to gain under 4 meV more in the first or 8 meV in the second, and that gain is counted. One that runs out of steps may have up to 50 meV left. The size correction (after Kumagai and Oba) uses a static permittivity of 14.5, from our DFT code's perturbation theory with r²SCAN. That functional gives this crystal a direct gap of only 0.37 eV, so the permittivity is a rough one, from a coarse k-mesh that avoids the points of high symmetry.", "Only the nearest neighbours are listed, so longer bonds may be left out.", "The remaining notes are on the crystal's structure and ground state.", "With spin–orbit coupling a gap in r²SCAN+rVV10 is usually too narrow, so it needn't be nearer the real one than the gap without."], "caution": "The crystal's structure or ground state is in some doubt; see the notes after the results.", "values": {"host_band_gap_eV": 0.47, "stable_charges": [0, -1], "transition_levels": [{"charges": "0/-1", "above_valence_band_eV": 0.02, "below_conduction_band_eV": 0.45, "kind": "shallow acceptor"}], "formation_energy_with_fermi_level_at_valence_band_top_eV": {"0": 2.11, "-1": 2.13}, "formation_energy_with_fermi_level_in_mid_gap_eV": 1.9, "growth_for_these_energies": {"favours_the_defect": "most", "chemical_potentials_from_elements_at_0_K_eV": {"C": 0.0, "Sb": -0.41}, "in_equilibrium_with": ["the phases into which the crystal would decompose, in its place", "elemental C", "elemental Ga", "solid GaAs from the Materials Project"]}}, "structure": {"cell": {"a": 5.993}, "sites": [["Ga", "4e", 0.241, 0.241, 0.241], ["Sb", "3c", 0, 0.5, 0.5], ["As", "1a", 0, 0, 0]], "relaxed_in": "r²SCAN+rVV10", "starting_structure": "an ordered model of a disordered alloy, made by putting other elements into a structure from the Materials Project or the Crystallography Open Database and relaxing it with the learned potential PET-OMat"}, "ground_state": {"method": "r²SCAN+rVV10", "program": "our DFT code", "energy_above_hull_meV_per_atom": 24, "magnetic_order": "none"}, "notes_on_the_results": {"notes": ["Aligned by the mean electrostatic potential, HSE06's valence-band top lies 0.14 eV below r²SCAN+rVV10's, and its conduction-band bottom 0.23 eV above r²SCAN+rVV10's, whose gap is 0.10 eV with the supercell's settings. Spin–orbit coupling is left out, and may narrow that gap by up to a few tenths of an eV. Unless it is said below, a deep level stays put while those edges move, so its depth changes by that edge's shift.", "The level (0/−1) is shallow: no deeper state of its hole was found by a search that began in PBEsol, and a hydrogen-like model with a calculated band mass of 0.32 free-electron masses binds it by roughly 0.021 eV.", "At a charge of −1, it has 4 Ga at 2.06 Å, where Sb had 4 Ga at 2.63 Å.", "These energies put the crystal 24 meV per atom above its competing phases of other formulas, which is within the functional's error, so it is taken as level with them, which narrows the chemical potentials' range or fixes them.", "The remaining notes are on the crystal's structure and ground state.", "In r²SCAN+rVV10, a gap as narrow as this crystal's is often half the real one, or less."]}, "run_times": {"this_property": ["Our DFT code, r²SCAN single point, 2 runs (8 atoms): 6 s (54 k-points) and 9 s (256 k-points) on 4 vCPUs (AMD EPYC).", "Our DFT code, r²SCAN single point with band energies, 4 runs (8 atoms): from 7 s (108 k-points, bands at 3 k-points) to 15 s (108 k-points, bands at 51 k-points) on 4 vCPUs (AMD EPYC), summing to 39 s.", "Our DFT code, HSE06 single point with band energies, 2 runs (8 atoms, 5×5×5 k-mesh): 58 s (bands at 3 k-points) and 59 s (bands at 1 k-point) on 16 vCPUs (AMD EPYC).", "Our DFT code, r²SCAN DFPT permittivity and Born charges with their ground state (8 atoms, 54 k-points): 1.9 min on 4 vCPUs (AMD EPYC).", "Our DFT code, r²SCAN DFPT Γ-point phonons with their ground state (8 atoms, 54 k-points): 10 min on 4 vCPUs (AMD EPYC).", "pydefect, finite-size charge corrections, 5 runs: 2 s each on 4 vCPUs, summing to 10 s.", "Its runs, timed or not, include those on the perfect crystal, and any on an element, but not those behind its hull of competing phases."]}}